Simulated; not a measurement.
{"formula": "C12H8FeN10", "space_group": "C2/m", "property": "band gap", "method": {"name": "HSE06, without phonons or spin–orbit coupling, but for the values that name the coupling", "program": "dft", "known_error": "In our tests on eight compounds of Cr, Fe, Co or Ni without moments, HSE06's gap was always wider than the measured one, by 0.5 to 2.3 eV, about as much as it lay above plain r²SCAN's."}, "notes": ["If this gap lies between the filled and the empty d levels of Fe, HSE06 may overstate it, since in pyrite it sets such levels over 1 eV farther apart than GW does (Zhang and Jiang, 2021, Front. Chem. 9, 747972).", "HSE06's band edges were sought on its k-mesh, at points where the ground state's bands lie at or near their edges, and where its own levels pointed to a narrower gap. So a place that symmetry doesn't fix is usually taken from those bands, and is only rough.", "Coordinates of k are in the reciprocal axes of the conventional cell."], "caution": "The crystal's structure or ground state is in some doubt; see the notes after the results.", "structure": {"cell": {"a": 16.373, "b": 7.068, "c": 6.186, "beta": 106.56}, "sites": [["Fe", "2a", 0, 0, 0], ["C", "4i", 0.1249, 0, 0.7529], ["C", "4i", 0.2048, 0, 0.7173], ["C", "4i", 0.2586, 0, 0.1149], ["C", "4i", 0.2746, 0, 0.9059], ["C", "8j", 0.0541, 0.3427, 0.3058], ["N", "4i", 0.114, 0, 0.9596], ["N", "4i", 0.1809, 0, 0.1418], ["N", "4i", 0.4187, 0, 0.5894], ["N", "8j", 0.0336, 0.1967, 0.2207], ["H", "4i", 0.0673, 0, 0.6141], ["H", "4i", 0.2092, 0, 0.5454], ["H", "4i", 0.3101, 0, 0.2708], ["H", "4i", 0.3393, 0, 0.895]], "relaxed_in": "r²SCAN+rVV10", "starting_structure": "a measured one from the Crystallography Open Database"}, "values": {"band_gap_eV": 2.9, "gap_type": "indirect", "valence_top_at": "zone-boundary point k = (0.5, 0.5, 0)", "conduction_bottom_at": "Γ", "least_direct_gap_eV": 2.94, "least_direct_gap_at": "near k = (0, 0.47, 0)", "band_gap_with_spin_orbit_eV": 2.9}, "ground_state": {"method": "r²SCAN+rVV10", "program": "dft", "energy_above_hull_meV_per_atom": 322, "band_gap_eV": 1.59, "magnetic_order": "none"}, "notes_on_the_results": {"notes": ["Spin–orbit coupling doesn't change the gap in r²SCAN on this structure, and so is taken not to change HSE06's.", "The remaining notes are on the crystal's structure and ground state.", "Its volume ends 12% smaller than in the measured structure from which it began. The calculation leaves out thermal and zero-point expansion.", "An atom of Fe has a shortest bond of 1.92 Å, against 2.15 in the starting structure. So it may have ended in a lower spin state than the real crystal's, and then the structure, moments and gap aren't the real one's."]}, "run_times": {"this_property": ["HSE06 single point with band energies (31 atoms, 32 k-points, bands at 4 k-points): 34 s on 16 vCPUs (AMD EPYC).", "r²SCAN single point (31 atoms, 32 k-points): 13 s on 4 vCPUs (AMD EPYC).", "r²SCAN single point (31 atoms, 120 k-points): 10 s on 16 vCPUs (AMD EPYC).", "r²SCAN single point with band energies, 3 runs (31 atoms, 32 k-points): from 6 s (bands at 10 k-points) to 10 s (bands at 68 k-points) on 16 vCPUs (AMD EPYC), summing to 23 s.", "r²SCAN+SOC single point with band energies (31 atoms, 32 k-points, with a search for the band edges over many further k-points): 21 s on 16 vCPUs (AMD EPYC).", "Together these used 24 vCPU-minutes.", "Of these, the runs added for a study of the band edges with spin–orbit coupling (methods run: r²SCAN, r²SCAN+SOC) used 15 vCPU-minutes.", "A calculation may also rest on runs that weren't added for it."]}}